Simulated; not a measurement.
{"formula": "MgZn2F6", "space_group": "P4_2/mnm", "property": "refractive index and optical absorption", "method": {"name": "r²SCAN by independent particles, moved to HSE06's gap, without excitons, local fields, phonons or spin–orbit coupling", "program": "dft", "known_error": "In our tests on 54 crystals with direct gaps over 1.2 eV, it missed the refractive index measured below the gap by 3% on average, while Abbe numbers were about a quarter too high, and absorption near the edge was often only half the measured."}, "notes": ["The onsets rest on HSE06's gap, which is too narrow in such halides, and leave out excitons, which lower a real edge and so take back part of that error. In our tests on five, that gap lay from 1.5 eV under the measured edge of absorption to 0.3 above it.", "The remaining notes are on the crystal's structure and ground state.", "The gap of a halide in r²SCAN is typically 25 to 35% too narrow, by our tests."], "structure": {"cell": {"a": 4.677, "c": 9.3}, "sites": [["Mg", "2a", 0, 0, 0], ["Zn", "4e", 0, 0, 0.3336], ["F", "4f", 0.2996, 0.2996, 0], ["F", "8j", 0.3046, 0.3046, 0.3365]], "relaxed_in": "r²SCAN", "starting_structure": "a calculated one from the Alexandria database"}, "values": {"refractive_index_at_long_wavelengths": 1.46, "electronic_permittivity": 2.12, "refractive_index_at_589_nm": 1.46, "refractive_index_at_589_nm_by_polarisation": {"across c": 1.45, "along c": 1.48}, "birefringence_at_long_wavelengths": 0.022, "birefringence_at_589_nm": 0.022, "abbe_number": 100, "onset_of_direct_absorption_at_1_per_μm_eV": 7.94, "onset_above_band_gap_eV": 0.97, "onset_of_direct_absorption_at_10_per_μm_eV": 8.72, "direct_absorption_at_589_nm_per_μm": 0, "efficiency_of_an_ideal_solar_cell_0.5_μm_thick_by_direct_absorption_percent": 0.0}, "ground_state": {"method": "r²SCAN", "program": "dft", "energy_above_hull_meV_per_atom": 2, "magnetic_order": "none"}, "notes_on_the_results": {"notes": ["Every transition is moved up by 1.88 eV, which makes the least direct gap 7.36 eV, as in HSE06. The band gap in HSE06 is 6.97 eV, and without phonons nothing is absorbed between the two.", "The transition across r²SCAN's least direct gap, at Γ, is forbidden or nearly so: its Kane energy 2|p|²/m is under 0.01 eV. The first transition at that point whose mean Kane energy is 1 eV or more lies 1.10 eV higher.", "Direct absorption that is under 1 per μm, but can still matter in a thick piece, begins at the least direct gap of 7.36 eV.", "The polarisations' onsets lie close together: their spread, from where one reaches 1 per μm to where all do, is 0.02 eV.", "Up to 14 eV, the mean ε₂, smoothed, has a peak of 1.1 at 11.2 eV."]}, "run_times": {"this_property": ["HSE06 single point with band energies (18 atoms, 32 k-points, bands at 2 k-points): 15 s on 16 vCPUs (AMD EPYC).", "r²SCAN single point with independent-particle optics, 2 runs (18 atoms, 72 k-points): 13 s (1 k-point for the optics, 32 empty bands) and 2.1 min (48 empty bands) on 4 vCPUs (AMD EPYC).", "Together these used 13 vCPU-minutes."]}}